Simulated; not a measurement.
{"formula": "NiIr2Pt", "space_group": "Pmm2", "property": "optical response and colour of a metal", "method": {"name": "r²SCAN", "program": "dft", "known_error": "In our tests on 21 metals, its reflectance near 633 nm missed the measured one by 4 percentage points in the median, but by 19 to 28 in copper, TiN and AuAl₂, and in an earlier test by 38 in VN."}, "notes": ["The spectrum is that of independent particles, without local fields or spin–orbit coupling. The free electrons' damping isn't calculated, but taken as 0.1 eV. The transitions between bands are smeared by 0.1 eV, and their lifetimes, which would smooth peaks and dips, are left out.", "A reflectance is a flat surface's at normal incidence, and the colour is that of its mirror reflection in daylight. They and ε are means over polarisations. The film is free-standing and has that mean ε, and the sunlight is AM1.5G. The sphere is far smaller than the wavelength, and a value for a range is a mean over photon energy.", "These are the figures of the magnetic order that is given, and can change much with that order. The plasma energy and colour can be far off if the moments are false.", "The lowest plasmon is taken as the first energy at which ε₁ rises through zero with an ε₂ under 2, or under 5 if that zero is sharp."], "caution": "The crystal's structure or ground state is in some doubt; see the notes after the results.", "values": {"unscreened_plasma_energy_of_free_electrons_eV": 5.87, "least_unscreened_plasma_energy_over_polarisations_eV": 5.1, "polarisation_of_plasmon_and_onset": "along a", "lowest_plasmon_eV": null, "interband_onset_eV": null, "reflectance_percent": {"450 nm": 74, "550 nm": 75, "633 nm": 77, "650 nm": 77}, "permittivity_at_633_nm": {"ε1": -26, "ε2": 34}, "interband_ε2": {"0.5 eV": 156, "0.75 eV": 133, "1 eV": 98, "1.25 eV": 77, "1.5 eV": 54, "2 eV": 33, "3 eV": 15, "5 eV": 6.1}, "plasmonic_quality_−ε1/ε2_at_633_nm": 0.77, "colour_CIELAB": {"L*": 89, "a*": 1, "b*": 1, "C*": 2}, "sunlight_absorbed_by_an_opaque_piece_percent": 22, "daylight_through_a_10_nm_film_percent": 11, "width_of_hyperbolic_range_eV": 0.0, "absorption_of_a_small_sphere_in_water_um2_per_um3": {"400 to 700 nm": 8.2, "700 to 1350 nm": 1.8}, "mean_interband_ε2_from_800_to_2500_nm": 100}, "structure": {"cell": {"a": 2.714, "b": 3.76, "c": 5.36}, "sites": [["Ni", "1a", 0, 0, 0], ["Ir", "1a", 0, 0, 0.4828], ["Ir", "1d", 0.5, 0.5, 0.2462], ["Pt", "1d", 0.5, 0.5, 0.7556]], "relaxed_in": "r²SCAN", "starting_structure": "a calculated one from the Alexandria database"}, "ground_state": {"method": "r²SCAN", "program": "dft", "energy_above_hull_meV_per_atom": 72, "magnetic_order": "ferromagnetic", "kind_of_order_is_decided_in_this_method": false}, "notes_on_the_results": {"notes": ["The free electrons' plasma energy is 5.87 eV (6.3 along a, 5.1 along b and 6.2 along c). The plasmon is given for light polarised along a, where the crystal conducts best. That polarisation's ε₁ first rises through zero at 7.77 eV, but with an ε₂ of 3.5 that is too damped to count as a plasmon. With such a loss a zero counts only if its width is under a fifth of its energy, and this one's width is 3.38 eV. That polarisation has no plasmon up to 24 eV.", "For light polarised along a, the ε₂ of the transitions between bands is already over 1 at 0.3 eV, the lowest energy that is looked at, so no onset is given.", "The absorption of a small sphere of it in water has no strong, clear peak between 0.5 and 5 eV, but rises to 79 μm² per μm³ by 5 eV. The sphere's plasmon needs ε₁ near −3.5 and a small ε₂.", "From 7.27 eV to 7.91 eV, ε₁ is negative for one polarisation and positive for another, and that is the widest of several such stretches. But to count as hyperbolic it has to be larger in size than ε₂ in both, and no such range is 0.05 eV wide. Within that stretch it comes nearest at 7.66 eV, where ε is −0.27 + 3.4i along a, 0.26 + 3.5i along b and 0.01 + 4.1i along c.", "The remaining notes are on the crystal's structure and ground state.", "The magnetic order is undecided, since the lowest states are too close to rank with confidence. DFT often gives a metal weak moments that the real one lacks, so this one's may not be real."]}, "run_times": {"this_property": ["r²SCAN single point with independent-particle optics (4 atoms, 3,920 k-points, 1,960-point k-mesh for the optics, 75 bands, k·p interpolation between the k-points, spin-polarised): 1.7 min on 16 vCPUs (Intel Xeon)."]}}